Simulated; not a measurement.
{"title": "Infrared bands before and after a step. Co-reactant's ligand exchange, on hydroxylated hexagonal La₂O₃(0001), with 10.0 OH per nm²: first HfCl₄ binds at O–H and loses Cl as HCl; and in this step H₂O replaces the grafted group's Cl with OH, releasing HCl", "sort": "co-reactant's ligand exchange", "process": "Steps of this sort occur in a co-reactant's half-cycle of atomic layer deposition. These molecules and this surface are one of many combinations that were calculated for comparison, and need not be a working process.", "equation": "O–HfCl₃* + H₂O → O–HfCl₂(OH)* + HCl", "notation": "A star marks what is bound to the surface. The atoms before a grafted atom count the surface's hydrogens that its ligands have taken, and it may be bonded to more.", "surface": "hydroxylated hexagonal La₂O₃(0001), with 10.0 OH per nm², carrying the product of O–H* + HfCl₄ → O–HfCl₃* + HCl. Its Hf atom is bonded to one O and two OH of the face's own", "molecules": ["HfCl₄, hafnium tetrachloride", "H₂O, water", "HCl, hydrogen chloride"], "series": [{"series": "on several surfaces: first HfCl₄ binds at X–H and loses Cl as HCl; and in this step H₂O replaces the grafted group's Cl with OH, releasing HCl", "what_changes": "the surface", "here": "hydroxylated hexagonal La₂O₃(0001), with 10.0 OH per nm²"}, {"series": "on hydroxylated hexagonal La₂O₃(0001), with 10.0 OH per nm²: first MCl₄ binds at O–H and loses Cl as HCl; and in this step H₂O replaces the grafted group's Cl with OH, releasing HCl", "what_changes": "the central atom M", "here": "Hf"}, {"series": "on hydroxylated hexagonal La₂O₃(0001), with 10.0 OH per nm²: first HfL₄ binds at O–H and loses L as HL; and in this step H₂O replaces the grafted group's L with OH, releasing HL", "what_changes": "the ligand L", "here": "Cl"}], "method": {"structures": "The slab was cut from the bulk crystal, with 2 layers of five planes, of which the lowest is held. Water was split on it, at places that were sought with the learned potential PET-MAD and ranked in r²SCAN+rVV10. Its top layer is an oxyhydroxide, with one OH in twelve buried. Its back is bare and relaxed. The cell has r²SCAN+rVV10's own lattice constants. The ending has many forms. This is the lowest that a search found in this cell, and an adsorbate may bring about a lower one. A learned potential (or in a few steps a rule) proposed the step's product, and r²SCAN+rVV10 in our DFT code relaxed it and the surface before the step. Lower forms may exist. The periodic cell is 11.79 by 11.79 Å at 120°, with about 10 Å of vacuum along z. For this record each method relaxed all but the 45 held atoms again, in that same cell, by our quasi-Newton optimiser on VASP's forces, to 0.015 eV/Å unless a doubt says otherwise.", "dft": "Plane-wave PAW DFT in VASP 6.6.1, with a cutoff of 520 eV, the Γ point alone, Gaussian smearing of 0.01 eV, a dipole correction, and no spin unless a note says so. A value is r²SCAN+rVV10's unless it names another method.", "vibrations": "Each method's force constants are from central differences of its forces, at ±0.03 Å, or ±0.015 Å for an H on C, N, O, F or another H. Only the atoms whose positions are listed move: the added and the reacting groups, some other groups whose bond to H the step stretches, shortens or turns, and some of the atoms that hold them. The others are held in place, and atoms that a translation of the slab relates share their constants.", "bands": "A band gathers nearby modes with one assignment, and gives their summed intensity and their mean wavenumber, weighted by the intensities of r²SCAN+rVV10's modes. Another method's modes, and those with every moving H replaced by D, are matched by overlap, and left out where that is poor. Modes under 300 cm⁻¹ aren't given, nor the slab's own, nor most that are dark because like groups move out of phase. A band's coupling is the kinetic energy that the held neighbours would have as free masses, as a share of its own. It's stated from 4%, where the band is less sure, and the band is left out from 8%, or from 30% for a ligand's own motion. Some that are given still lie among the slab's own phonons, and would mix with them.", "assignments": "Our code makes the assignments, by each bond's share of the potential energy and the bends' kinetic energies. Shares are rough for bends, and for bonds in a ring or a bridge, so a name with a share under half is unsure too. “On” lists a group's bonded neighbours, and a dash says nothing of a bond's order. Symmetric and antisymmetric compare a bridge's bonds to like atoms, and otherwise the like bonds of the atom that is named first. A skeletal bend changes the directions of the named atom's bonds to heavy atoms. Its share is scaled down above 1100 cm⁻¹, where such motion is mostly recoil. A group is called hydrogen-bonded if its H points towards a C, N, O or F within 2.2 Å, and weakly so within 2.6 Å. Those limits are 2.3 and 2.9 Å for a heavier chalcogen or halogen, and 1.8 and 2.05 Å for a hydride. A force constant is the Cartesian one between the bond's two atoms, along the bond, and not a valence one.", "intensities": "An intensity is the usual double-harmonic one, per mole of cells, for only the named directions of the field. The normal one is from the slope of the whole cell's dipole, so it includes the slab's screening, and is that for a field in the vacuum. That slope is found from the forces in fields of ±0.1 V/Å in PBEsol, and otherwise from the displacements. The in-plane one sums both directions, from PBEsol's Born charges by perturbation theory, with no dipole correction. These are rough on so few k-points, and what their sum misses zero by is taken off the slab's own heavy atoms. ", "anharmonicity": "“With anharmonicity” is an estimate for stretches of H, which takes each bond as a Morse oscillator whose exponent is from DFT's forces at ±0.06 Å, with one exponent for all of a carbon's H. It's rough for hydrogen-bonded groups."}, "known_errors": ["Against 27 measured bands of groups on oxides and nitrides, mostly as powders or films, r²SCAN+rVV10's wavenumbers (with anharmonicity for stretches of H, and otherwise harmonic) are a median 1.5% off, or 27 cm⁻¹, with 11 too high. 25 are within 6%, and the worst is 9% off. Of 24 differences of 20 cm⁻¹ or more between like bands, 19 have the right sign, and their median error is 60%. 2 more measured bands couldn't be matched with a calculated one. 1 hadn't finished, and couldn't turn the verdict. That missed our marks, which were a median of 2.5%, nine in ten within 6%, four signs in five, and differences to 50%.", "Intensities weren't checked on surfaces. In 21 measured bands of 8 small gases, r²SCAN+rVV10's are a median 18% off, and lie between 0.7 and 1.6 times the measured ones, which are themselves unsure by 10 to 20%.", "The former's intensities of over 10 km/mol changed by a median of under 1% (at most 87%).", "The former's intensities of over 10 km/mol changed by a median 3% (at most 25%).", "Wavenumbers are unscaled, and are for this one structure at rest, with its periodic images moving in phase. Overtones, Fermi resonances, line widths, temperature, other conformers and sites, and coupling to groups that are held are all left out."], "before_the_step": {"moving_atoms": "HfLa₅H₄O₅Cl₃", "modes_given": "16 of 54", "bands": [{"assignment": "O–H stretch of weakly hydrogen-bonded OH on three La", "at": "O87", "modes": 1, "harmonic_per_cm": {"r²SCAN+rVV10": 3734, "rev-vdW-DF2": 3605, "PBEsol": 3606}, "with_anharmonicity_per_cm": 3544, "harmonic_with_D_per_cm": 2718, "bond_Å": {"r²SCAN+rVV10": 0.966, "rev-vdW-DF2": 0.977, "PBEsol": 0.978}, "force_constant_eV_per_Å2": 48.1, "hydrogen_bond": "2.78 Å from H to Cl"}, {"assignment": "O–H stretch of weakly hydrogen-bonded OH on Hf and two La", "at": "O92", "modes": 1, "harmonic_per_cm": {"r²SCAN+rVV10": 3696, "rev-vdW-DF2": 3561, "PBEsol": 3541}, "with_anharmonicity_per_cm": 3507, "harmonic_with_D_per_cm": 2688, "bond_Å": {"r²SCAN+rVV10": 0.969, "rev-vdW-DF2": 0.98, "PBEsol": 0.982}, "force_constant_eV_per_Å2": 46.4, "hydrogen_bond": "2.63 Å from H to Cl"}, {"assignment": "O–H stretch of weakly hydrogen-bonded OH on three La", "at": "O86", "modes": 1, "harmonic_per_cm": {"r²SCAN+rVV10": 3677, "rev-vdW-DF2": 3537, "PBEsol": 3484}, "with_anharmonicity_per_cm": 3481, "harmonic_with_D_per_cm": 2677, "bond_Å": {"r²SCAN+rVV10": 0.969, "rev-vdW-DF2": 0.98, "PBEsol": 0.984}, "force_constant_eV_per_Å2": 46.7, "hydrogen_bond": "2.49 Å from H to Cl"}, {"assignment": "O–H stretch of hydrogen-bonded OH on Hf and two La", "at": "O100", "modes": 1, "harmonic_per_cm": {"r²SCAN+rVV10": 3609, "rev-vdW-DF2": 3433, "PBEsol": 3056}, "with_anharmonicity_per_cm": 3404, "harmonic_with_D_per_cm": 2627, "normal_intensity_km_per_mol": {"r²SCAN+rVV10": 0.0, "rev-vdW-DF2": 0.3, "PBEsol": 3.5}, "bond_Å": {"r²SCAN+rVV10": 0.972, "rev-vdW-DF2": 0.986, "PBEsol": 1.007}, "force_constant_eV_per_Å2": 44.5, "hydrogen_bond": "2.09 Å from H to O"}, {"assignment": "bend of OH on Hf and two La", "at": "O92", "modes": 1, "harmonic_per_cm": {"r²SCAN+rVV10": 846, "rev-vdW-DF2": 824, "PBEsol": 817}, "harmonic_with_D_per_cm": 615}, {"assignment": "bend of OH on Hf and two La", "at": "O100", "modes": 1, "harmonic_per_cm": {"r²SCAN+rVV10": 789, "rev-vdW-DF2": 779}, "harmonic_with_D_per_cm": 578}, {"assignment": "bend of OH on Hf and two La", "at": "O100", "coupling_percent": 5, "modes": 1, "harmonic_per_cm": {"r²SCAN+rVV10": 724, "rev-vdW-DF2": 739, "PBEsol": 873}, "harmonic_with_D_per_cm": 531}, {"assignment": "bend of OH on three La", "at": "O86", "modes": 1, "harmonic_per_cm": {"r²SCAN+rVV10": 669, "rev-vdW-DF2": 679, "PBEsol": 718}, "harmonic_with_D_per_cm": 491, "normal_intensity_km_per_mol": {"r²SCAN+rVV10": 1.6, "rev-vdW-DF2": 0.2, "PBEsol": 0.2}}, {"assignment": "Hf–O stretch of O on Hf and three La", "at": "O89", "share_percent": 57, "mixed_with": "La–O stretch of O on Hf and three La (23%)", "modes": 1, "harmonic_per_cm": {"r²SCAN+rVV10": 650, "rev-vdW-DF2": 633, "PBEsol": 637}, "harmonic_with_D_per_cm": 665, "bond_Å": {"r²SCAN+rVV10": 1.952, "rev-vdW-DF2": 1.964, "PBEsol": 1.958}, "force_constant_eV_per_Å2": 15.9}, {"assignment": "bend of OH on three La", "at": "O87", "coupling_percent": 5, "modes": 1, "harmonic_per_cm": {"r²SCAN+rVV10": 632, "rev-vdW-DF2": 624, "PBEsol": 628}}, {"assignment": "bend of OH on three La", "at": "O86 O87", "coupling_percent": 5, "modes": 2, "harmonic_per_cm": {"r²SCAN+rVV10": 577, "rev-vdW-DF2": 582, "PBEsol": 614}, "range_per_cm": [575, 579], "harmonic_with_D_per_cm": 424, "normal_intensity_km_per_mol": {"r²SCAN+rVV10": 1.7, "rev-vdW-DF2": 0.9, "PBEsol": 4.7}}, {"assignment": "bend of OH on Hf and two La", "at": "O92", "coupling_percent": 7, "modes": 1, "harmonic_per_cm": {"r²SCAN+rVV10": 560, "rev-vdW-DF2": 558, "PBEsol": 566}}, {"assignment": "Hf–O stretch of OH on Hf and two La", "at": "O100", "share_percent": 39, "mixed_with": "skeletal bend at La on eight O (35%)", "modes": 1, "harmonic_per_cm": {"r²SCAN+rVV10": 470, "rev-vdW-DF2": 459, "PBEsol": 511}, "normal_intensity_km_per_mol": {"r²SCAN+rVV10": 2.0, "rev-vdW-DF2": 1.7, "PBEsol": 2.1}, "bond_Å": {"r²SCAN+rVV10": 2.106, "rev-vdW-DF2": 2.114, "PBEsol": 2.057}, "force_constant_eV_per_Å2": 6.9}, {"assignment": "symmetric La–O stretch of OH on Hf and two La", "at": "O100", "share_percent": 29, "mixed_with": "skeletal bend at Hf on three Cl and three O (21%)", "coupling_percent": 5, "modes": 1, "harmonic_per_cm": {"r²SCAN+rVV10": 308, "rev-vdW-DF2": 304, "PBEsol": 307}, "harmonic_with_D_per_cm": 300, "bond_Å": {"r²SCAN+rVV10": 2.53, "rev-vdW-DF2": 2.525, "PBEsol": 2.5}, "force_constant_eV_per_Å2": 2.6}], "strongest_left_out_for_their_coupling": ["antisymmetric La–O stretch of O on Hf and three La", "antisymmetric La–O stretch of OH on three La"]}, "after_the_step": {"moving_atoms": "HfLa₅H₅O₆Cl₂", "modes_given": "19 of 57", "bands": [{"assignment": "O–H stretch of OH on Hf and La", "at": "O112", "modes": 1, "harmonic_per_cm": {"r²SCAN+rVV10": 3818, "rev-vdW-DF2": 3687, "PBEsol": 3708}, "with_anharmonicity_per_cm": 3632, "harmonic_with_D_per_cm": 2779, "bond_Å": {"r²SCAN+rVV10": 0.961, "rev-vdW-DF2": 0.972, "PBEsol": 0.972}, "force_constant_eV_per_Å2": 50.1}, {"assignment": "O–H stretch of weakly hydrogen-bonded OH on three La", "at": "O87", "modes": 1, "harmonic_per_cm": {"r²SCAN+rVV10": 3733, "rev-vdW-DF2": 3606, "PBEsol": 3614}, "with_anharmonicity_per_cm": 3543, "harmonic_with_D_per_cm": 2717, "bond_Å": {"r²SCAN+rVV10": 0.966, "rev-vdW-DF2": 0.977, "PBEsol": 0.978}, "force_constant_eV_per_Å2": 48.1, "hydrogen_bond": "2.46 Å from H to O"}, {"assignment": "O–H stretch of weakly hydrogen-bonded OH on Hf and two La", "at": "O92", "modes": 1, "harmonic_per_cm": {"r²SCAN+rVV10": 3710, "rev-vdW-DF2": 3574, "PBEsol": 3569}, "with_anharmonicity_per_cm": 3521, "harmonic_with_D_per_cm": 2699, "bond_Å": {"r²SCAN+rVV10": 0.968, "rev-vdW-DF2": 0.979, "PBEsol": 0.98}, "force_constant_eV_per_Å2": 46.8, "hydrogen_bond": "2.67 Å from H to Cl"}, {"assignment": "O–H stretch of weakly hydrogen-bonded OH on three La", "at": "O86", "modes": 1, "harmonic_per_cm": {"r²SCAN+rVV10": 3657, "rev-vdW-DF2": 3508, "PBEsol": 3454}, "with_anharmonicity_per_cm": 3453, "harmonic_with_D_per_cm": 2662, "bond_Å": {"r²SCAN+rVV10": 0.969, "rev-vdW-DF2": 0.981, "PBEsol": 0.985}, "force_constant_eV_per_Å2": 46.1, "hydrogen_bond": "2.37 Å from H to Cl"}, {"assignment": "O–H stretch of hydrogen-bonded OH on Hf and two La", "at": "O100", "modes": 1, "harmonic_per_cm": {"r²SCAN+rVV10": 3570, "rev-vdW-DF2": 3378, "PBEsol": 2971}, "with_anharmonicity_per_cm": 3358, "harmonic_with_D_per_cm": 2598, "normal_intensity_km_per_mol": {"r²SCAN+rVV10": 0.0, "rev-vdW-DF2": 0.3, "PBEsol": 2.2}, "bond_Å": {"r²SCAN+rVV10": 0.974, "rev-vdW-DF2": 0.988, "PBEsol": 1.011}, "force_constant_eV_per_Å2": 43.6, "hydrogen_bond": "2.03 Å from H to O"}, {"assignment": "bend of OH on Hf and two La", "at": "O92 O100", "modes": 1, "harmonic_per_cm": {"r²SCAN+rVV10": 824, "rev-vdW-DF2": 818, "PBEsol": 794}, "harmonic_with_D_per_cm": 600}, {"assignment": "bend of OH on Hf and two La", "at": "O92 O100", "modes": 1, "harmonic_per_cm": {"r²SCAN+rVV10": 789, "rev-vdW-DF2": 788}, "harmonic_with_D_per_cm": 577}, {"assignment": "bend of OH on Hf and two La", "at": "O100", "coupling_percent": 5, "modes": 1, "harmonic_per_cm": {"r²SCAN+rVV10": 735, "rev-vdW-DF2": 759, "PBEsol": 899}, "harmonic_with_D_per_cm": 537}, {"assignment": "bend of OH on three La", "at": "O86", "modes": 1, "harmonic_per_cm": {"r²SCAN+rVV10": 702, "rev-vdW-DF2": 706, "PBEsol": 744}, "harmonic_with_D_per_cm": 510, "normal_intensity_km_per_mol": {"r²SCAN+rVV10": 0.2, "rev-vdW-DF2": 0.3, "PBEsol": 0.3}}, {"assignment": "Hf–O stretch of O on Hf and three La", "at": "O89", "share_percent": 37, "mixed_with": "skeletal bend at La on eight O (18%)", "modes": 1, "harmonic_per_cm": {"r²SCAN+rVV10": 653, "rev-vdW-DF2": 644, "PBEsol": 642}, "bond_Å": {"r²SCAN+rVV10": 1.962, "rev-vdW-DF2": 1.974, "PBEsol": 1.969}, "force_constant_eV_per_Å2": 15.2}, {"assignment": "bend of OH on three La", "at": "O87", "share_percent": 36, "mixed_with": "Hf–O stretch of O on Hf and three La (20%); skeletal bend at La on eight O (15%)", "coupling_percent": 6, "modes": 1, "harmonic_per_cm": {"r²SCAN+rVV10": 648, "rev-vdW-DF2": 636, "PBEsol": 638}}, {"assignment": "bend of OH on Hf and La", "at": "O112", "share_percent": 67, "mixed_with": "bend of OH on three La (20%)", "coupling_percent": 4, "modes": 1, "harmonic_per_cm": {"r²SCAN+rVV10": 641, "rev-vdW-DF2": 626, "PBEsol": 629}, "harmonic_with_D_per_cm": 468, "normal_intensity_km_per_mol": {"r²SCAN+rVV10": 0.1, "rev-vdW-DF2": 21, "PBEsol": 10}}, {"assignment": "bend of OH on three La", "at": "O86 O87", "coupling_percent": 6, "modes": 2, "harmonic_per_cm": {"r²SCAN+rVV10": 581, "rev-vdW-DF2": 595, "PBEsol": 623}, "range_per_cm": [574, 596], "by_field_per_cm": {"normal": 595, "in_plane": 581}, "harmonic_with_D_per_cm": 430}, {"assignment": "bend of OH on Hf and two La", "at": "O92", "coupling_percent": 5, "modes": 1, "harmonic_per_cm": {"r²SCAN+rVV10": 560, "rev-vdW-DF2": 562, "PBEsol": 568}, "harmonic_with_D_per_cm": 428}, {"assignment": "Hf–O stretch of OH on Hf and La", "at": "O112", "share_percent": 76, "coupling_percent": 5, "modes": 1, "harmonic_per_cm": {"r²SCAN+rVV10": 513, "rev-vdW-DF2": 498}, "harmonic_with_D_per_cm": 516, "bond_Å": {"r²SCAN+rVV10": 2.055, "rev-vdW-DF2": 2.064, "PBEsol": 2.06}, "force_constant_eV_per_Å2": 10.9}, {"assignment": "Hf–O stretch of OH on Hf and two La", "at": "O100", "share_percent": 39, "mixed_with": "skeletal bend at La on eight O (34%)", "coupling_percent": 4, "modes": 1, "harmonic_per_cm": {"r²SCAN+rVV10": 472, "rev-vdW-DF2": 463}, "normal_intensity_km_per_mol": {"r²SCAN+rVV10": 1.2, "rev-vdW-DF2": 0.9}, "bond_Å": {"r²SCAN+rVV10": 2.098, "rev-vdW-DF2": 2.105, "PBEsol": 2.051}, "force_constant_eV_per_Å2": 7.4}, {"assignment": "antisymmetric La–O stretch of O on Hf and three La", "at": "O89", "share_percent": 67, "coupling_percent": 5, "modes": 1, "harmonic_per_cm": {"r²SCAN+rVV10": 435, "rev-vdW-DF2": 422, "PBEsol": 415}, "harmonic_with_D_per_cm": 426, "normal_intensity_km_per_mol": {"r²SCAN+rVV10": 0.0, "rev-vdW-DF2": 0.0, "PBEsol": 0.0}, "bond_Å": {"r²SCAN+rVV10": 2.474, "rev-vdW-DF2": 2.474, "PBEsol": 2.472}, "force_constant_eV_per_Å2": 1.3}, {"assignment": "symmetric La–O stretch of OH on Hf and two La", "at": "O100", "share_percent": 25, "mixed_with": "antisymmetric La–O stretch of O on Hf and three La (23%); skeletal bend at Hf on two Cl and four O (21%)", "coupling_percent": 7, "modes": 1, "harmonic_per_cm": {"r²SCAN+rVV10": 319, "rev-vdW-DF2": 314, "PBEsol": 312}, "harmonic_with_D_per_cm": 311, "bond_Å": {"r²SCAN+rVV10": 2.526, "rev-vdW-DF2": 2.52, "PBEsol": 2.503}, "force_constant_eV_per_Å2": 2.6}], "strongest_left_out_for_their_coupling": ["antisymmetric La–O stretch of OH on three La", "antisymmetric La–O stretch of O on Hf and three La", "Hf–O stretch of OH on Hf and two La", "Hf–Cl stretch of Cl on Hf", "bend of OH on Hf and La"], "positions_Å": "La73 8.13 4.82 14.64; La75 7.85 11.49 14.60; La77 5.81 7.84 14.43; La78 11.76 11.02 14.48; La80 9.81 8.00 14.32; O86 4.13 9.44 15.51; O87 10.10 12.44 15.57; O89 7.73 9.11 15.27; O92 8.56 6.89 16.35; H95 9.08 6.43 17.02; O100 10.14 9.52 16.31; H103 10.99 9.42 16.76; H107 9.89 12.17 16.47; Hf108 8.30 8.95 17.14; Cl109 6.00 8.36 17.93; Cl111 9.57 8.08 19.06; O112 7.93 10.96 17.34; H113 4.39 9.26 16.43; H114 7.23 11.28 17.92"}, "difference_spectrum": {"about": "r²SCAN+rVV10's harmonic spectrum of the moving groups alone, after the step less before, for a field along the normal, with Gaussian lines 20 cm⁻¹ wide at half height. These are its largest peaks above 950 cm⁻¹ that come from the bands given, each as the km/mol of one line of the same height. A band that only shifts makes a loss beside a gain, though one of the two can be too low or too weak to be listed. Gases aren't included. Nor are any groups that were held, whose intensities can change by as much or more, as an adsorbate screens or turns them.", "peaks": [{"per_cm": 3818, "mostly": "O–H stretch of OH on Hf and La"}, {"per_cm": 3740, "mostly": "O–H stretch of weakly hydrogen-bonded OH on three La"}, {"per_cm": 3713, "mostly": "O–H stretch of weakly hydrogen-bonded OH on Hf and two La"}, {"per_cm": 3679, "mostly": "O–H stretch of weakly hydrogen-bonded OH on three La"}, {"per_cm": 3656, "mostly": "O–H stretch of weakly hydrogen-bonded OH on three La"}]}, "run_times": ["r²SCAN+rVV10 relaxation in VASP, after a rough warm-up in PBEsol, 2 runs (111 to 112 atoms): 3,028 to 3,454 s each on 32 vCPUs (AMD EPYC, Intel Xeon).", "r²SCAN+rVV10 force constants and dipole derivatives by finite differences in VASP, after a rough warm-up in PBEsol, 17 runs (111 to 112 atoms): 4,056 to 26,420 s each on 32 vCPUs (AMD EPYC, Intel Xeon).", "rev-vdW-DF2 relaxation in VASP, after a rough warm-up in PBEsol, 2 runs (111 to 112 atoms): 4,429 to 5,445 s each on 16 vCPUs (AMD EPYC).", "rev-vdW-DF2 force constants and dipole derivatives by finite differences in VASP, after a rough warm-up in PBEsol, 15 runs (111 to 112 atoms): 2,882 to 19,601 s each on 16 vCPUs (AMD EPYC, Intel Xeon).", "PBEsol relaxation in VASP, after a rough warm-up in PBEsol, 2 runs (111 to 112 atoms): 4,711 to 5,240 s each on 16 vCPUs (AMD EPYC).", "PBEsol force constants and dipole derivatives by finite differences in VASP, after a rough warm-up in PBEsol, 15 runs (111 to 112 atoms): 1,474 to 16,167 s each on 16 vCPUs (AMD EPYC, Intel Xeon).", "PBEsol Born charges by perturbation theory in VASP, after a rough warm-up in PBEsol, 2 runs (111 to 112 atoms): 6,980 to 19,374 s each on 16 vCPUs (AMD EPYC, Intel Xeon).", "PBEsol forces in two fields along the normal in VASP, after a rough warm-up in PBEsol, 2 runs (111 to 112 atoms): 1,188 to 1,261 s each on 16 vCPUs (AMD EPYC, Intel Xeon)."]}